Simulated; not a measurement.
{"formula": "K2Ca3Si3O10", "space_group": "P-1", "property": "relaxed structure and formation energy", "method": {"name": "r²SCAN", "program": "dft", "known_error": "On oxides and halides in our tests, it missed measured formation enthalpies by 0.07 eV per atom and volumes by 1% on average. Its competing phases and elements may have used any of our builds. Put on one zero, their energies agreed within 0.13 meV per atom in nine of ten, but about one magnetic run in fifty ended in another state."}, "notes": ["A learned potential took the relaxation's first steps, and DFT finished it. No distortion of lower symmetry was looked for, except any that an order of spins or orbitals brings, so the crystal may be unstable against one.", "The hull is built from a list of measured and predicted phases of these elements, in the same method. Most of those were relaxed by a learned potential and then loosely by DFT, which in a few left the potential's cell as it was.", "A label such as K1 counts that element's sites, in the structure's order.", "The formation energy is relative to bcc K, fcc Ca, diamond Si and O₂ molecules.", "The gap in r²SCAN is typically 20 to 30% too narrow, by our tests."], "structure": {"cell": {"a": 5.665, "b": 7.39, "c": 11.895, "alpha": 85.73, "beta": 80.53, "gamma": 88.41}, "sites": [["K", "2i", 0.1687, 0.4411, 0.3507], ["K", "2i", 0.2787, 0.5401, 0.875], ["Ca", "2i", 0.1726, 0.9713, 0.3609], ["Ca", "2i", 0.2093, 0.7447, 0.1251], ["Ca", "2i", 0.2696, 0.0039, 0.8427], ["Si", "2i", 0.2468, 0.2291, 0.0796], ["Si", "2i", 0.3406, 0.313, 0.6498], ["Si", "2i", 0.362, 0.7548, 0.59], ["O", "2i", 0.0812, 0.2386, 0.7043], ["O", "2i", 0.1068, 0.2164, 0.9697], ["O", "2i", 0.12, 0.8316, 0.5499], ["O", "2i", 0.1294, 0.07, 0.1751], ["O", "2i", 0.2123, 0.4333, 0.125], ["O", "2i", 0.3247, 0.537, 0.6356], ["O", "2i", 0.4198, 0.2457, 0.5208], ["O", "2i", 0.4647, 0.8537, 0.6862], ["O", "2i", 0.4641, 0.7504, 0.2693], ["O", "2i", 0.4666, 0.8113, 0.9604]], "relaxed_in": "r²SCAN", "before_relaxation": {"source": "a measured one from the Crystallography Open Database", "space_group": "P-1", "cell": {"a": 5.67, "b": 7.375, "c": 11.831, "alpha": 86.2, "beta": 80.62, "gamma": 88.7}, "sites": [["K", "2i", 0.1702, 0.447, 0.3565], ["K", "2i", 0.2803, 0.5387, 0.8745], ["Ca", "2i", 0.179, 0.9764, 0.3623], ["Ca", "2i", 0.2103, 0.743, 0.1283], ["Ca", "2i", 0.2668, 0.0009, 0.8479], ["Si", "2i", 0.2437, 0.2296, 0.081], ["Si", "2i", 0.3386, 0.3089, 0.6478], ["Si", "2i", 0.3578, 0.7523, 0.5909], ["O", "2i", 0.0796, 0.2366, 0.7015], ["O", "2i", 0.0952, 0.216, 0.9735], ["O", "2i", 0.1179, 0.8276, 0.55], ["O", "2i", 0.1356, 0.0677, 0.1759], ["O", "2i", 0.2093, 0.4312, 0.1285], ["O", "2i", 0.3256, 0.5326, 0.6295], ["O", "2i", 0.4219, 0.2366, 0.5193], ["O", "2i", 0.4532, 0.8467, 0.6909], ["O", "2i", 0.4687, 0.7517, 0.2701], ["O", "2i", 0.4727, 0.8082, 0.9648]]}}, "values": {"formation_energy_eV_per_atom": -3.066, "energy_above_hull_meV_per_atom": 0, "cohesive_energy_eV_per_atom": 5.86, "band_gap_eV": 4.83, "gap_is_direct": false, "least_direct_gap_eV": 5.0, "density_g_per_cm3": 3.0, "volume_Å3_per_atom": 13.61, "magnetic_order": "none", "dimensions_of_bonding": 3, "is_polar": false, "nearest_neighbours_Å": {"Si–O": 1.6, "Ca–O": 2.27, "K–O": 2.64}, "neighbours": {"K1": "8 O at 2.66 to 2.97 Å", "K2": "9 O at 2.64 to 3.22 Å and 2 Si at 3.21 and 3.23 Å [2 more O at 3.45 to 3.55 Å]", "Ca1 and Ca2": "6 O at 2.27 to 2.53 Å [CaO₆ octahedron, uneven bonds, angles 69 to 113°; more O from 3.23 Å]", "Ca3": "6 O at 2.32 to 2.63 Å [1 more O at 3.20 Å]", "Si1, Si2 and Si3": "4 O at 1.60 to 1.67 Å [SiO₄ tetrahedron, angles 105 to 119°]", "O1": "1 Si at 1.60 Å, 3 Ca (2 at 2.40 and 1 at 2.63 Å) and 1 K at 2.81 Å", "O2": "1 Si at 1.65 Å, 2 Ca at 2.27 and 2.33 Å and 2 K at 2.70 and 3.22 Å", "O3 and O10": "1 Si at 1.60 to 1.64 Å, 2 Ca at 2.27 to 2.38 Å and 1 K at 2.64 to 2.71 Å", "O4": "1 Si at 1.65 Å and 3 Ca (1 at 2.32, 1 at 2.39 and 1 at 2.53 Å)", "O5": "1 Si at 1.64 Å, 1 Ca at 2.30 Å and 4 K at 2.66 to 2.98 Å", "O6": "2 Si at 1.65 and 1.67 Å (165° apart) and 3 K (1 at 2.77, 1 at 2.82 and 1 at 2.91 Å)", "O7": "2 Si at 1.64 and 1.65 Å (145° apart) and 1 K at 2.93 Å", "O8": "1 Si at 1.60 Å, 2 Ca at 2.34 and 2.42 Å and 2 K at 2.97 and 3.18 Å", "O9": "1 Si at 1.62 Å, 3 Ca (1 at 2.42, 1 at 2.47 and 1 at 2.55 Å) and 2 K at 2.88 and 3.04 Å"}, "shortest_distances_of_other_pairs_Å": {"Ca–Si": 3.1, "Si–Si": 3.13, "K–Si": 3.15, "Ca–Ca": 3.23, "K–Ca": 3.35, "K–K": 3.77}, "lowest_mixture_of_other_formulas": [{"formula": "K4CaSi3O9", "space_group": "Ama2", "share_of_atoms": 0.472, "formation_energy_eV_per_atom": -2.776, "structure_is_by_analogy": true}, {"formula": "Ca8Si5O18", "space_group": "Pbcn", "share_of_atoms": 0.431, "formation_energy_eV_per_atom": -3.312, "structure_is_from": "the Materials Project"}, {"formula": "Ca2SiO4", "space_group": "Pnma", "share_of_atoms": 0.097, "formation_energy_eV_per_atom": -3.327, "structure_is_from": "the Materials Project"}], "energy_above_that_mixture_meV_per_atom": -6}, "measured": ["Measured at an unlisted temperature: a = 5.670 Å, b = 7.375 Å, c = 11.831 Å, α = 86.20°, β = 80.62° and γ = 88.70° (Schmidmair et al., Journal of Solid State Chemistry, 2015; COD 1561885). The relaxed volume is 0.6% larger. In the measured cell, the relaxed fractional coordinates put every atom within 0.10 Å of its measured place."], "notes_on_the_results": {"notes": ["Its formula gives only the ratio of its atoms. Judged by their distances, some form Si4O12 groups.", "Through its 6 O, Ca1 shares a face with 1 Ca, edges with 3 Ca, and corners with 6 Si. Through its 6 O, Ca2 shares faces with 2 Ca, and corners with 2 Ca (Ca–O–Ca 94 to 108°) and 6 Si. Through its 6 O, Ca3 shares a face with 1 Ca, edges with 2 Ca and 1 Si, and corners with 2 Ca (Ca–O–Ca 94 to 108°) and 4 Si. Through its 4 O, Si1 shares corners with 8 Ca. Through its 4 O, Si2 shares an edge with 1 Ca, and corners with 4 Ca and 2 Si (Si–O–Si 145 to 165°). Through its 4 O, Si3 shares corners with 4 Ca and 2 Si (Si–O–Si 145 to 165°). That count leaves out K.", "Another structure of this formula, one from the Materials Project in space group C2/c, lies 3 meV per atom above the crystal, which counts as a tie, and its volume is about 3% smaller.", "The relaxed crystal is itself among the listed phases, one from the Materials Project, and the Materials Project or the COD lists a sample in its space group.", "No moments survive from a start with parallel spins.", "The band gap is indirect, from the zone-boundary point k = (0, 0.5, 0.5) to Γ. The least direct gap lies at Γ. Here k is in the reciprocal axes of the conventional cell."]}, "run_times": {"relaxation_and_ground_state": ["The learned potential PET-MAD, first guess at the structure, which DFT may not use (36 atoms): 20 s on 4 vCPUs (AMD EPYC).", "r²SCAN single point, 2 runs (36 atoms): 14 s (24 k-points, spin-polarised) and 22 s (96 k-points) on 16 vCPUs (AMD EPYC).", "r²SCAN relaxation (36 atoms, 24 k-points, 7 steps): 22 s on 16 vCPUs (AMD EPYC).", "r²SCAN single point with band energies, 2 runs (36 atoms, 24 k-points): 15 s (bands at 29 k-points) and 49 s (bands at 104 k-points) on 16 vCPUs (AMD EPYC).", "Together these used 34 vCPU-minutes."]}}